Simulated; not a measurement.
{"formula": "La3SeS2", "space_group": "P-3m1", "property": "optical response and colour of a metal", "method": {"name": "r²SCAN+rVV10", "program": "dft", "known_error": "In our tests on 21 metals, its reflectance near 633 nm missed the measured one by 4 percentage points in the median, but by 19 to 28 in copper, TiN and AuAl₂, and in an earlier test by 38 in VN."}, "notes": ["The spectrum is that of independent particles, without local fields or spin–orbit coupling. The free electrons' damping isn't calculated, but taken as 0.1 eV. The transitions between bands are smeared by 0.1 eV, and their lifetimes, which would smooth peaks and dips, are left out.", "A reflectance is a flat surface's at normal incidence, and the colour is that of its mirror reflection in daylight. They and ε are means over polarisations. The film is free-standing and has that mean ε, and the sunlight is AM1.5G. The sphere is far smaller than the wavelength, and a value for a range is a mean over photon energy. The dip is the lowest clear local minimum from 390 to 750 nm, and its place is only rough.", "r²SCAN+rVV10 misplaces the f levels of La, so the transitions from or to them are unreliable.", "The lowest plasmon is taken as the first energy at which ε₁ rises through zero with an ε₂ under 2, or under 5 if that zero is sharp. The strongest peak of energy loss can lie far higher. Over 8 eV ε₁ often grazes zero, so the plasmon can be many eV wide, and another zero could have counted. Its energy hasn't been tested against measurement."], "values": {"unscreened_plasma_energy_of_free_electrons_eV": 4.84, "polarisation_of_plasmon_and_onset": "none, as they are those of the mean ε", "lowest_plasmon_eV": 11.67, "interband_onset_eV": null, "reflectance_percent": {"450 nm": 22, "550 nm": 22, "633 nm": 58, "650 nm": 63}, "permittivity_at_633_nm": {"ε1": -2.8, "ε2": 2.1}, "dip_in_reflectance": {"wavelength_nm": 520, "reflectance_percent": 17}, "interband_ε2": {"0.5 eV": 23, "0.75 eV": 8.4, "1 eV": 4.5, "1.25 eV": 2.8, "1.5 eV": 2.3, "2 eV": 1.8, "3 eV": 2.1, "5 eV": 5.0}, "plasmonic_quality_−ε1/ε2_at_633_nm": 1.3, "colour_CIELAB": {"L*": 61, "a*": 28, "b*": 15, "C*": 31}, "sunlight_absorbed_by_an_opaque_piece_percent": 39, "daylight_through_a_10_nm_film_percent": 77, "width_of_hyperbolic_range_eV": 0.0, "absorption_of_a_small_sphere_in_water_um2_per_um3": {"400 to 700 nm": 43, "700 to 1350 nm": 12}, "mean_interband_ε2_from_800_to_2500_nm": 6.4}, "structure": {"cell": {"a": 4.202, "c": 10.265}, "sites": [["La", "1a", 0, 0, 0], ["La", "2d", "1/3", "2/3", 0.3214], ["Se", "1b", 0, 0, 0.5], ["S", "2d", "1/3", "2/3", 0.8377]], "relaxed_in": "r²SCAN+rVV10", "starting_structure": "a calculated one from the Open Quantum Materials Database"}, "ground_state": {"method": "r²SCAN+rVV10", "program": "dft", "energy_above_hull_meV_per_atom": 3, "magnetic_order": "none"}, "notes_on_the_results": {"notes": ["The free electrons' plasma energy is 4.84 eV (4.8 across c and 4.9 along c). The mean ε₁ first rises through zero at 2.27 eV, but with an ε₂ of 2.3 that is too damped to count as a plasmon. With such a loss a zero counts only if its width is under a fifth of its energy, and this one's width is 0.58 eV. The lowest zero that is sharp, or has little loss, is the plasmon at 11.67 eV.", "Up to 8 eV, the mean ε₂ of the transitions between bands has local peaks of 3.5 at 2.6 eV and 9.1 at 6.2 eV. It is already over 1 at 0.3 eV, the lowest energy that is looked at, so no onset is given. A clear window, in which it stays under 1 just above the plasmon, is looked for only where the plasmon lies under 5 eV.", "Between 0.5 and 5 eV, a small sphere of it in water absorbs with its most prominent peak at 1.92 eV, where its cross-section for each volume is 93 μm² per μm³ and ε is −3.2 + 2.1i. The sphere's plasmon needs ε₁ near −3.5 and a small ε₂."]}, "run_times": {"this_property": ["r²SCAN+rVV10 single point with independent-particle optics (6 atoms, 500 k-points, 112 bands, k·p interpolation between the k-points): 60 s on 4 vCPUs (AMD EPYC)."]}}